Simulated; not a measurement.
{"formula": "ZnSiAsP", "space_group": "I2_12_12_1", "property": "point defect", "of": {"defect": "Li on Zn's site"}, "method": {"name": "HSE06 supercell at one k-point, with the atoms held where r²SCAN left them after a search in PBEsol, and corrected for its size", "program": "VASP 6.6.1, with our DFT code for the band gap and the permittivities, and pydefect 0.10.1 for the correction"}, "notes": ["Charges from +1 to −1 were calculated, in a supercell of 48 atoms whose images lie 10.2 Å apart. There, at one mean-value k-point, away from Γ, VASP relaxed eight defect structures with PBEsol, and then, with r²SCAN, the best at each charge that the defect held. A relaxation stops, often at its first step in the second functional, once it is predicted to gain under 4 meV more in the first or 8 meV in the second, and that gain is counted. One that runs out of steps may have up to 50 meV left. The size correction (after Kumagai and Oba) uses a static permittivity of 11.9.", "Only the nearest neighbours are listed, so longer bonds may be left out.", "A shallow level's depth isn't the hybrid's own, since the model takes its mass and permittivity from the study in r²SCAN.", "The remaining notes are on the crystal's structure and ground state.", "The gap in r²SCAN is typically 20 to 30% too narrow, by our tests."], "caution": "Some of these results are doubtful; see the notes after them.", "values": {"host_band_gap_eV": 1.81, "stable_charges": [0, -1], "transition_levels": [{"charges": "0/-1", "above_valence_band_eV": 0.04, "below_conduction_band_eV": 1.78, "kind": "shallow acceptor"}]}, "structure": {"cell": {"a": 5.471, "b": 5.509, "c": 10.694}, "sites": [["Zn", "4c", 0, 0.25, 0.1175], ["Si", "4c", 0, 0.25, 0.6213], ["As", "4a", 0.26, 0, 0.25], ["P", "4b", 0.25, 0.5197, 0]], "relaxed_in": "r²SCAN", "starting_structure": "a calculated one from the Materials Project"}, "ground_state": {"method": "r²SCAN", "program": "our DFT code", "energy_above_hull_meV_per_atom": 8, "magnetic_order": "none"}, "notes_on_the_results": {"notes": ["VASP then ran HSE06 on two of the defect's structures and on the perfect cell, with the atoms held. Those are the states that were stable in r²SCAN or might become so, and the hybrid hasn't tested any other charge. The valence-band top is the perfect cell's highest level, moved by r²SCAN's step from its k-point to the true top, and the gap of 1.8 eV is HSE06's by our DFT code.", "As the Fermi level rises through the gap, the defect's charge goes from 0 to −1. (0/−1) is shallow: no deeper state of its hole was found, and a hydrogen-like model with a calculated band mass of 0.41 free-electron masses binds it by roughly 0.039 eV. No positive state was found to be stable in the gap.", "Counting from the valence-band top, the study from r²SCAN's energies, in the same gap, has (0/−1) shallow, about 0.039 eV from the valence-band top by a hydrogen-like model.", "At a charge of −1, it has 2 P at 2.39 Å and 2 As at 2.43 Å, where Zn had 2 P at 2.38 Å and 2 As at 2.44 Å.", "In HSE06 some of the charge is in a band at a charge of 0, so that state is left out.", "These further numbers aren't settled. A state at a charge of 0 isn't counted, since some of the charge is in a band. If it is counted, then by HSE06's own states, at 0 and −1, (0/−1) lies 0.17 eV above the valence-band top. The energy of so spread a hole depends on the cell. At its one k-point, the perfect crystal's highest filled level lies 0.15 eV below the valence-band top, and the hole gains up to 0.14 eV by exchange with itself."], "on_the_method": {"known_error": "Only two deep acceptors' levels were checked, which were 0.06 and 0.13 eV deeper than measured."}}, "run_times": {"this_property": ["Our DFT code, r²SCAN single point (8 atoms, 72 k-points): 11 s on 4 vCPUs (Intel Xeon Platinum 8259CL).", "Our DFT code, HSE06 single point with band energies (8 atoms, 5×5×5 k-mesh, bands at 3 k-points): 69 s on 16 vCPUs (AMD EPYC).", "Our DFT code, r²SCAN single point with band energies (8 atoms, 128 k-points, bands at 4 k-points): 10 s on 4 vCPUs (AMD EPYC).", "Our DFT code, r²SCAN DFPT Γ-point phonons, permittivity and Born charges with their ground state (8 atoms, 128 k-points, 432-point k-mesh for the density and further k-points of its own for the field's response): 43 s on 16 vCPUs (AMD EPYC).", "pydefect, finite-size charge corrections, 8 runs: 2 s each on 4 vCPUs (AMD EPYC), summing to 16 s.", "Its runs, timed or not, include those on the perfect crystal, and the semilocal search for the defect's structures."]}}